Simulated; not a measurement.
{"formula": "BaNi(SO4)2", "space_group": "C2/m", "property": "lattice thermal conductivity", "of": {"temperature_K": 300}, "method": {"name": "the phonons' Boltzmann equation with three-phonon, four-phonon and isotope scattering but none by spins, and wave-like tunnelling between branches, on forces from r²SCAN+U", "program": "The DFT code, and phono3py 4.13, with our own scripts for the force constants, the four-phonon rates and the isotopes' scattering", "known_error": "In our test of r²SCAN near 300 K on 44 crystals that are bonded in three dimensions, it lay typically 13% above single crystals' measured values and 50% above polycrystals', and one in ten was off by a factor of 2. None of those was a metal or a magnet, or held hydrogen. Our first tests had four-phonon rates from the quartic constants alone. With this record's method, on r²SCAN's or r²SCAN+rVV10's forces from the DFT code, 68 crystals' conductivities near 300 K lay a median of 12% above their measured values, and missed them by a factor of 1.3 on average. Most of those have no molecular ion."}, "notes": ["The crystal is taken as perfectly ordered, and any mixing of its elements on one kind of site, as in a solid solution, would usually lower the conductivity, and greatly if their masses differ widely.", "The conductivity is a mean over directions, for the perfect lattice as it is at 0 K, whether or not that survives to this temperature.", "The force constants were fitted to the forces in 58 randomly displaced supercells, with Born charges found by perturbation theory with PBEsol+U, on the crystal as relaxed in that, with a U of 6.2 eV on Ni.", "The strongest bonds set the cubic forces' share, which says little of a loosely held atom.", "The carriers' medians are weighted by the heat that each mode carries, and that of the free path needn't be the product of the other two. These medians follow whichever modes still carry the heat, so more scattering can raise them.", "Branches are counted from the lowest at each wavevector.", "The phonons' mesh has 630 wavevectors, and a listed mode's share of the heat is that of all its equivalent wavevectors together. The modes nearest Γ also stand for the longer waves that the mesh misses, so their shares, and those of the lowest frequencies, depend on the mesh.", "Tunnelling between branches is in the conductivity, and is left out of the shares of the heat and of the medians.", "An element's sites are numbered in the order in which the structure lists them.", "The heat capacity and the diffusivity too are the vibrations' alone.", "Wavevectors q are in the reciprocal axes of the conventional cell.", "The remaining notes are on the crystal's structure and ground state.", "In our tests on oxides of divalent Mn or Ni, the gap in r²SCAN with a U was mostly too narrow, by up to 1.8 eV.", "r²SCAN+U can choose the wrong magnetic order, or give one to a crystal that really has none."], "values": {"conductivity_W_per_m_K": 1.8, "conductivity_by_axis_W_per_m_K": {"a": 1.6, "b": 2.4, "c": 1.6}, "principal_conductivities_W_per_m_K": [1.4, 1.7, 2.4], "isotopically_pure_conductivity_W_per_m_K": 1.9, "conductivity_in_100_nm_grains_W_per_m_K": 1.6, "conductivity_by_axis_within_one_100_nm_grain_W_per_m_K": {"a": 1.4, "b": 2.2, "c": 1.1}, "frequency_below_which_heat_is_carried_in_100_nm_grains_cm-1": {"50%": 87, "90%": 240}, "percent_of_heat_by_the_lowest_three_branches_in_100_nm_grains": 47, "lattice_thermal_diffusivity_mm2_per_s": 0.92, "isochoric_heat_capacity_MJ_per_m3_K": 2.0, "heat_carriers": {"median_free_path_nm": 4.4, "median_speed_km_per_s": 2.4, "median_lifetime_ps": 2.0, "percent_of_heat_capacity_that_carries_half_the_heat": 2.0}, "frequency_below_which_heat_is_carried_cm-1": {"50%": 66, "90%": 223}, "percent_of_heat_by_frequency_cm-1": {"0 to 50": 39, "50 to 100": 22, "100 to 150": 13, "150 to 200": 12, "200 to 250": 6, "250 to 300": 3, "over 300": 5}, "percent_of_heat_by_branch": {"1": 10, "2": 20, "3": 25, "4": 4, "5": 5, "6": 3, "7 to 36": 33}, "modes_that_carry_the_most_heat": [{"branch": 3, "at": "q = (0, 0, 1/7)", "equivalent_wavevectors": 2, "frequency_cm-1": 34, "speed_km_per_s": 5.3, "lifetime_ps": 37, "percent_of_heat": 8.1}, {"branch": 3, "at": "q = (0, 1/9, 0)", "equivalent_wavevectors": 2, "frequency_cm-1": 43, "speed_km_per_s": 5.7, "lifetime_ps": 12, "percent_of_heat": 3.7}, {"branch": 3, "at": "q = (1/5, 0, 0)", "equivalent_wavevectors": 2, "frequency_cm-1": 35, "speed_km_per_s": 4.3, "lifetime_ps": 14, "percent_of_heat": 3.0}, {"branch": 3, "at": "q = (1/5, 1/9, 0)", "equivalent_wavevectors": 4, "frequency_cm-1": 54, "speed_km_per_s": 4.7, "lifetime_ps": 6.2, "percent_of_heat": 2.4}, {"branch": 2, "at": "q = (0, 1/9, 1/7)", "equivalent_wavevectors": 4, "frequency_cm-1": 27, "speed_km_per_s": 2.8, "lifetime_ps": 19, "percent_of_heat": 2.3}, {"branch": 2, "at": "q = (0, 1/9, 0)", "equivalent_wavevectors": 2, "frequency_cm-1": 20, "speed_km_per_s": 2.8, "lifetime_ps": 26, "percent_of_heat": 1.9}, {"branch": 3, "at": "q = (1/5, 0, −1/7)", "equivalent_wavevectors": 2, "frequency_cm-1": 49, "speed_km_per_s": 4.7, "lifetime_ps": 7.2, "percent_of_heat": 1.5}, {"branch": 1, "at": "q = (1/5, 0, −1/7)", "equivalent_wavevectors": 2, "frequency_cm-1": 26, "speed_km_per_s": 2.8, "lifetime_ps": 17, "percent_of_heat": 1.2}], "heat_capacity_weighted_anharmonic_linewidth_percent_of_frequency": 3.7, "cubic_forces_at_classical_thermal_displacements_percent_of_harmonic": 13, "four_phonon_percent_of_heat_carrying_phonons_scattering": 9, "tunnelling_percent_of_conductivity": 15}, "structure": {"cell": {"a": 8.174, "b": 5.219, "c": 7.735, "beta": 95.56}, "sites": [["Ba", "2a", 0, 0, 0], ["Ni", "2c", 0, 0, 0.5], ["S", "4i", 0.375, 0, 0.7051], ["O", "4i", 0.2444, 0, 0.5641], ["O", "4i", 0.3157, 0, 0.8813], ["O", "8j", 0.02, 0.268, 0.3053]], "relaxed_in": "r²SCAN+U (U = 2.4 eV on Ni)", "starting_structure": "a calculated one from the Alexandria database"}, "ground_state": {"method": "r²SCAN+U", "program": "dft", "energy_above_hull_meV_per_atom": 16, "magnetic_order": "antiferromagnetic"}, "notes_on_the_results": {"notes": ["The isotopes' scattering is by Tamura's formula, with each atom's density of modes from our own sum over 27,777 wavevectors, in place of phono3py's widths.", "The four-phonon rates are our own sum of the golden rule. Beside the quartic constants, their amplitude has the cubic ones in second order, which cancel much of the quartic term where stiff bonds swing.", "Resonances, which the three-phonon rates already count, are subtracted from the four-phonon ones, and a rate that then falls below zero is set to zero.", "The direction of the lowest principal value lies 40° from the normal to a and b.", "The forces are those of the antiferromagnetic state that was calculated, at 0 K. Its spins then have less symmetry than the crystal, so the fit averages the force constants over their domains, and misses the harmonic forces by 0.6%. Heat that the spins carry is left out, and so is their scattering of phonons. That scattering would lower the lattice's part, above all where the spins are disordered. In our test at 300 K, MnF₂, MnO and MnTe, and NiO and Fe₂O₃ with a U, came out at 0.7 to 1.4 times their measured conductivities, but Cr₂O₃ at 3.4 times.", "The conductivity would be 9% higher without four-phonon scattering, and 1% lower in the relaxation-time approximation.", "Our own correction for the longest sound waves, which phono3py's mesh samples poorly, gives 11% of the conductivity.", "The grains' walls are taken to scatter every phonon. The conductivity in grains includes 0.28 W/(m K) of tunnelling, which was calculated again with the walls' scattering added to the modes' widths. The values by axis within one grain include tunnelling.", "Tunnelling isn't calculated again for the mean values without four-phonon scattering and with one isotope of each element, but is held at 0.28 W/(m K).", "By the fitted force constants, the lowest optical mode at Γ is 65 cm⁻¹, moving the atoms mostly along b, with 50% of its kinetic energy on O (20% on O2 and 18% on O3) and 40% on Ba; and the lowest mode of the waves that double the cell, at q = (1, 0, 1/2), is 32 cm⁻¹, moving the atoms mostly along b, with 71% of its kinetic energy on Ba and 28% on O (23% on O3). Under 40 cm⁻¹ the fit can be off by tens of cm⁻¹, and can hide a weak instability. A mode can be low because its atoms are heavy, so these shares needn't show which atom is held most loosely.", "A separate calculation of its harmonic spectrum, by frozen waves, found no imaginary mode at its own wavevectors."]}, "run_times": {"this_property": ["Drawing of randomly displaced supercells: 2 s on 4 vCPUs (AMD EPYC).", "r²SCAN+U single point, 62 runs (spin-polarised): from 15 s (72 atoms, 4 k-points) to 1.7 min (120 atoms, 2×2×2 k-mesh) on 16 vCPUs (AMD EPYC), summing to 33 min.", "PBEsol+U single point, 2 runs (24 atoms, spin-polarised): 11 s (45 k-points) and 23 s (128 k-points) on 16 vCPUs (AMD EPYC).", "PBEsol+U relaxation (24 atoms, 45 k-points, spin-polarised, 7 steps): 18 s on 16 vCPUs (AMD EPYC).", "PBEsol+U single point with band energies, 3 runs (24 atoms, 128 k-points, spin-polarised): from 21 s (bands at 15 k-points) to 47 s (bands at 146 k-points) on 16 vCPUs (AMD EPYC), summing to 97 s.", "PBEsol+U DFPT permittivity and Born charges with their ground state (24 atoms, 45 k-points, further k-points of its own for the field's response, spin-polarised): 43 s on 16 vCPUs (AMD EPYC).", "phono3py and our own script, phonon Boltzmann transport with three-phonon scattering and randomly sampled four-phonon processes, after a fit of force constants to given forces (12 atoms, 630 three-phonon q-points): 15 min on 16 vCPUs (AMD EPYC).", "Together these used 14 vCPU-hours."]}}